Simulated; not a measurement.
{"formula": "EuPa2O6", "space_group": "P-3m1", "property": "relaxed structure and formation energy", "method": {"name": "r²SCAN", "program": "dft", "known_error": "On compounds of Pa to Cm in our tests, with or without rVV10, it missed over 50 measured formation enthalpies by 0.07 to 0.08 eV per atom and 147 volumes by 2.2% on average. Its competing phases and elements may have used any of our builds. Put on one zero, their energies agreed within 0.13 meV per atom in nine of ten, but about one magnetic run in fifty ended in another state."}, "notes": ["A learned potential took the relaxation's first steps, and DFT finished it. No distortion of lower symmetry was looked for, except any that an order of spins or orbitals brings, so the crystal may be unstable against one.", "The values with spin–orbit coupling rest on a further run, with no atom moved and the spins started along c. All the others leave it out. With Pa to Cm we haven't tested the coupling's effect on the formation energy against measurement, and it can differ much between functionals and between programs.", "The hull is built from a list of measured and predicted phases of these elements, in the same method. Most of those were relaxed by a learned potential and then loosely by DFT, which in a few left the potential's cell as it was.", "In our tests the cohesive energies of Th to Cm missed by up to 1 eV per atom.", "A label such as O1 counts that element's sites, in the structure's order.", "Few compounds of Pa have been made, so a missing competing phase is likelier than usual.", "r²SCAN can make the volume of a compound of divalent Eu 5% too small.", "Protactinium has no stable isotope, so this crystal is radioactive.", "r²SCAN can choose the wrong magnetic order in a metal."], "caution": "Some of these results are doubtful; see the notes after them.", "values": {"formation_energy_eV_per_atom": -3.865, "energy_above_hull_meV_per_atom": 13, "cohesive_energy_eV_per_atom": 7.42, "band_gap_eV": 0.0, "states_at_fermi_level_per_eV_per_atom": 0.64, "unenhanced_sommerfeld_coefficient_mJ_per_K2_per_mol_of_atoms": 1.5, "density_g_per_cm3": 9.56, "volume_Å3_per_atom": 13.7, "magnetic_order": "ferromagnetic", "kind_of_order_is_decided_in_this_method": false, "net_moment_μB_per_formula_unit": 7.0, "formation_energy_with_spin_orbit_eV_per_atom": -3.887, "band_gap_with_spin_orbit_eV": 0.0, "states_at_fermi_level_with_spin_orbit_per_eV_per_atom": 0.9, "dimensions_of_bonding": 3, "is_polar": false, "nearest_neighbours_Å": {"Pa–O": 2.07, "Eu–O": 2.47}, "neighbours": {"Eu": "8 O (6 at 2.47 and 2 at 2.57 Å) [EuO₈ cube]", "Pa": "8 O at 2.07 to 2.40 Å [PaO₈ cube]", "O1": "3 Pa at 2.31 Å and 1 Eu at 2.57 Å", "O2": "1 Pa at 2.07 Å and 3 Eu at 2.47 Å", "O3": "4 Pa (1 at 2.32 and 3 at 2.40 Å)"}, "shortest_distances_of_other_pairs_Å": {"Eu–Pa": 3.83, "Pa–Pa": 3.87, "Eu–Eu": 3.91}, "lowest_mixture_of_other_formulas": [{"formula": "Eu2Pa3O10", "space_group": "C2/m", "share_of_atoms": 0.556, "formation_energy_eV_per_atom": -3.858, "structure_is_by_analogy": true}, {"formula": "EuPa3O8", "space_group": "Pm-3m", "share_of_atoms": 0.444, "formation_energy_eV_per_atom": -3.881, "structure_is_by_analogy": true}], "energy_above_that_mixture_meV_per_atom": 3}, "structure": {"cell": {"a": 3.907, "c": 9.327}, "sites": [["Eu", "1a", 0, 0, 0], ["Pa", "2d", "1/3", "2/3", 0.3316], ["O", "2c", 0, 0, 0.2758], ["O", "2d", "1/3", "2/3", 0.1092], ["O", "2d", "1/3", "2/3", 0.5806]], "relaxed_in": "r²SCAN", "before_relaxation": {"source": "a guess, made by putting other elements into a known structure and scaling its cell", "space_group": "P-3m1", "cell": {"a": 3.879, "c": 9.427}, "sites": [["Eu", "1a", 0, 0, 0], ["Pa", "2d", "1/3", "2/3", 0.3349], ["O", "2c", 0, 0, 0.2715], ["O", "2d", "1/3", "2/3", 0.1049], ["O", "2d", "1/3", "2/3", 0.5797]]}}, "notes_on_the_results": {"notes": ["The states at the Fermi level are averaged over about 0.1 eV. Its bands overlap so little that this average may be what gives it most of them, so they and the Sommerfeld coefficient are only rough.", "Through its 8 O, Eu shares edges with 6 Eu and 6 Pa. Through its 8 O, Pa shares edges with 3 Eu and 9 Pa.", "The formation energy is relative to distorted bcc Eu (antiferromagnetic in r²SCAN), tetragonal Pa and O₂ molecules.", "The crystal lies 13 meV per atom above another structure of this formula, one built by analogy in space group Immm. That structure has a formation energy of −3.877 eV per atom and 13.4 Å³ per atom, and is listed with 9 atoms in its primitive cell. On its own mesh of k-points, that structure's gap is zero in r²SCAN (a full calculation may find another magnetic order, and a gap that differs by about 1 eV).", "The magnetic order is undecided, since the lowest states are too close to rank with confidence.", "It has no gap, as the valence and conduction bands overlap, by at least 0.05 eV. r²SCAN puts europium's filled 4f states too high, which often closes a gap, and then makes its magnetic order unreliable. In that functional the crystal's electrons nearly fill whole bands, so the real one may well be a semiconductor.", "Spin–orbit coupling's change in the states at the Fermi level is so large that it may come from a sharp peak in the density of states, and is then unreliable."]}, "run_times": {"relaxation_and_ground_state": ["The learned potential PET-OMat, first guess at the structure, which DFT may not use (9 atoms): 9 s on 4 vCPUs (Intel Xeon).", "r²SCAN single point, 8 runs (spin-polarised): from 8 s (9 atoms, 256 k-points, light settings) to 30 s (18 atoms, 128 k-points, light settings) on 4 vCPUs, summing to 2.0 min.", "r²SCAN single point, 10 runs (spin-polarised): from 7 s (18 atoms, 96 k-points, light settings) to 2.3 min (36 atoms, 288 k-points) on 16 vCPUs, summing to 6.5 min.", "r²SCAN relaxation (9 atoms, 400 k-points, spin-polarised, 6 steps): 11 s on 16 vCPUs (Intel Xeon).", "r²SCAN single point with band energies, 3 runs (9 atoms, 1,152 k-points, spin-polarised): from 12 s (bands at 30 k-points) to 29 s (bands at 235 k-points) on 16 vCPUs (Intel Xeon), summing to 65 s.", "r²SCAN single point with density of states (9 atoms, 243 k-points, 1,944-point k-mesh for the density of states, spin-polarised): 12 s on 16 vCPUs (Intel Xeon).", "r²SCAN+SOC single point with density of states (9 atoms, 243 k-points, 1,944-point k-mesh for the density of states): 42 s on 16 vCPUs (Intel Xeon).", "Together these used 2.5 vCPU-hours."]}}